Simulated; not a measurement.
{"series": "the reactions of one O vacancy (at O113, a vacancy of O) in a stack of amorphous HfO₂ on amorphous In₃GaZn₂O₈, by the reagent", "what_changes": "the reagent", "about": "These values are gathered from the members' own records, and the series may have further members that aren't given here. A pair of members is compared in the methods that have both. The methods disagree on it if two put it in opposite orders, each by more than any stated margin, and it's otherwise too close to tell if one is within that margin. Signs are counted likewise. A percentage is null where the mean size is within the margin. Agreement between methods doesn't show that they're right.", "quantities": [{"quantity": "the barrier from the start, in eV", "methods_and_checks": ["Plane-wave PAW DFT, with waves that fade out about a cutoff of 510 eV and end at 561, the one k-point (¼, ¼, ¼) and 0.01 eV of Gaussian smearing. A learned potential proposed each route, and r²SCAN and HSE06 each relaxed its ends and its elastic band, unless a member's note says otherwise. The other hybrids are single points on HSE06's path, and the other functionals on r²SCAN's. Each member has its own lowest route, so the partner atoms can differ, as well as what the series changes. A route has a start and an end. Each is this route's own local minimum, with the reactants or the products side by side, and their lowest form can lie well under it. Against 10 measured activation energies of H₂'s reaction with dangling bonds and of the H's loss, with zero-point terms, HSE06 was 0.35 eV off on average (16% of their size). That missed our marks, but beat predicting no change between like cases. The others' mean misses were: HISS 0.36 eV (17%), r²SCAN 0.39 eV (18%). At the Si and Ge of a channel, its barriers counted from H₂ in the gas were on average 0.33 eV too low (21%), and its energies to free an H atom 0.48 eV too high (18%). Some of the measured barriers count from H₂ dissolved in the oxide, which could move that first error by 0.1 eV (6%) either way. Those are all in Si, SiGe, SiC or SiO₂, and no other material's, passivant's or step's energy was checked."], "members": [{"member": "H that leaves", "note": "The step is H in the O vacancy → the vacancy + H on a nearby anion, in a cell of charge +1.", "HSE06": 1.36, "HISS": 1.53, "r²SCAN": 1.4}, {"member": "a proton that strips its H", "note": "The step is H in the O vacancy + H on a nearby anion → the vacancy + H₂, in a cell of charge +2. In r²SCAN another route's end, with the products placed otherwise, lies 0.22 eV under this one's, so the barrier from there is that much higher.", "HSE06": 0.57, "HISS": 0.61, "r²SCAN": 0.46}], "agreement": {"margin": 0.05, "all methods": {"on_each_member's_sign": {"agree": 2, "disagree": 0}, "on_each_pair's_order": {"agree": 1, "disagree": 0}}, "HISS against HSE06": {"on_each_member's_sign": {"agree": 2, "disagree": 0}, "on_each_pair's_order": {"agree": 1, "disagree": 0}, "mean_difference": 0.105, "mean_absolute_difference_as_percent_of_the_mean_size": 10.9, "mean_absolute_difference_in_changes_between_members_as_percent_of_their_mean_size": 16.5}, "r²SCAN against HSE06": {"on_each_member's_sign": {"agree": 2, "disagree": 0}, "on_each_pair's_order": {"agree": 1, "disagree": 0}, "mean_difference": -0.035, "mean_absolute_difference_as_percent_of_the_mean_size": 7.8, "mean_absolute_difference_in_changes_between_members_as_percent_of_their_mean_size": 19.0}}}]}